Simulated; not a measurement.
{"formula": "La8ZnIn2", "space_group": "C2/m", "property": "electric field gradients and quadrupole couplings", "method": {"name": "r²SCAN", "program": "dft", "known_error": "In our tests on 74 crystals, 83 quadrupole couplings of various elements lay typically 10% from the measured ones, and within 25% four times in five, though small ones can be far off."}, "notes": ["The gradients are for atoms at rest. Vzz is the tensor's principal value of largest size. A coupling is the size of eQVzz/h, for the isotope's tabulated quadrupole moment Q (Stone, IAEA, INDC(NDS)-0833, 2021). A site's number counts its element's sites in the structure's order.", "Spin–orbit coupling is left out, which can move the gradients at and beside In. In our tests it moved some heavy elements' by next to nothing, and Bi's in Bi₂Se₃ by over half."], "caution": "Some of these results are doubtful; see the notes after them.", "values": {"sites": {"La1": {"Vzz_1e21_V_per_m2": -2.31, "asymmetry": 0.52, "isotope": "139La", "quadrupole_coupling_size_MHz": 11.5, "highest_NQR_line_MHz": 2.4}, "La2": {"Vzz_1e21_V_per_m2": 10.6, "asymmetry": 0.91, "isotope": "139La", "quadrupole_coupling_size_MHz": 52.6, "highest_NQR_line_MHz": 10.3}, "La3": {"Vzz_1e21_V_per_m2": -4.18, "asymmetry": 0.67, "isotope": "139La", "quadrupole_coupling_size_MHz": 20.8, "highest_NQR_line_MHz": 4.25}, "La4": {"Vzz_1e21_V_per_m2": -10.8, "asymmetry": 0.91, "isotope": "139La", "quadrupole_coupling_size_MHz": 53.9, "highest_NQR_line_MHz": 10.5}, "Zn": {"Vzz_1e21_V_per_m2": -0.96, "asymmetry": 0.62, "isotope": "67Zn", "quadrupole_coupling_size_MHz": 2.85, "highest_NQR_line_MHz": 0.802}, "In": {"Vzz_1e21_V_per_m2": -5.73, "asymmetry": 0.68, "Vzz_axis": "along b", "isotope": "115In", "quadrupole_coupling_size_MHz": 107, "highest_NQR_line_MHz": 17.1}}}, "structure": {"cell": {"a": 19.345, "b": 5.524, "c": 6.959, "beta": 105.62}, "sites": [["La", "4i", 0.0924, 0, 0.4479], ["La", "4i", 0.1558, 0, 0.9608], ["La", "4i", 0.2902, 0, 0.7425], ["La", "4i", 0.4928, 0, 0.225], ["Zn", "2a", 0, 0, 0], ["In", "4i", 0.3233, 0, 0.2911]], "relaxed_in": "r²SCAN", "starting_structure": "a calculated one from the Alexandria database"}, "ground_state": {"method": "r²SCAN", "program": "dft", "energy_above_hull_meV_per_atom": 26, "magnetic_order": "none"}, "notes_on_the_results": {"notes": ["By Löwdin's projections, In's p orbital along the axis of Vzz holds 0.80 electrons, and the two across it 0.80 each on average. These counts move charge from anions to cations, so they compare only between sites with like neighbours, and to about 0.03 electron. In our tests an imbalance of under 0.2 electron followed the gradient poorly.", "At La1, La2, La3, La4 and Zn, a coarser mesh of k-points may change the gradient by up to a quarter, or by 0.04 × 10²¹ V/m² where it is small.", "Where the asymmetry is near 1, Vzz's sign and axis say little."]}, "run_times": {"this_property": ["r²SCAN single point with electric field gradients, 2 runs (11 atoms): 19 s (240 k-points) and 31 s (576 k-points) on 16 vCPUs.", "r²SCAN single point (11 atoms, 240 k-points): 23 s on 16 vCPUs (AMD EPYC).", "Together these used 19 vCPU-minutes."]}}